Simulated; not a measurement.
{"formula": "La6OsO12", "space_group": "R-3", "property": "Bader charges", "method": {"name": "r²SCAN, with Bader's analysis of the density", "program": "our DFT code", "known_error": "In our tests on over 100 crystals, our DFT code's and VASP's mean charges of an element differed by 0.01 e in the median, and by about 0.3 e at most, in perchlorates, where our DFT code's match a calculation with all the electrons."}, "notes": ["Sites are numbered by element in the order of the structure's list, and are given only where an element's atoms differ by 0.05 e or more.", "A range is over the atoms of one site, which the magnetic order or its distortion makes unlike.", "A Bader charge is not an oxidation state: in a salt it's usually smaller, and in an alloy it also counts how the atoms share the space.", "Our own script averages the atoms' charges, and gives any maximum of the density on a bond between two like atoms of a non-metal or metalloid to those atoms.", "The values leave out spin–orbit coupling.", "The remaining notes are on the crystal's structure and ground state.", "The magnetic orders were compared without spin–orbit coupling, which is strong on Os, and can change which is lowest.", "r²SCAN can choose the wrong magnetic order, or give one to a crystal that really has none."], "caution": "The crystal's structure or ground state is in some doubt; see the notes after the results.", "values": {"mean_charges_e": {"La": 2.13, "Os": 2.55, "O": -1.28}, "charges_of_unlike_sites_e": {"O1": -1.37, "O2": {"from": -1.23, "to": -1.17}}, "mean_basin_volumes_Å3": {"La": 19.0, "Os": 10.6, "O": 15.0}}, "structure": {"cell": {"a": 10.306, "c": 9.927}, "sites": [["La", "18f", 0.0478, 0.2557, 0.649], ["Os", "3a", 0, 0, 0], ["O", "18f", 0.0374, 0.2279, 0.4048], ["O", "18f", 0.0411, 0.1761, 0.8944]], "relaxed_in": "r²SCAN", "starting_structure": "a calculated one from the Open Quantum Materials Database"}, "ground_state": {"method": "r²SCAN", "program": "our DFT code", "energy_above_hull_meV_per_atom": 3, "magnetic_order": "ferromagnetic", "kind_of_order_is_decided_in_this_method": false}, "notes_on_the_results": {"notes": ["The remaining notes are on the crystal's structure and ground state.", "The magnetic order is undecided, since the lowest states are too close to rank with confidence.", "A distortion to a lower symmetry strains the crystal by up to 0.5% and shifts atoms by up to 0.05 Å, which is averaged out in the structure that is given.", "Without a U, the gap in r²SCAN of a compound with moments on an open d shell can be several times too narrow."]}, "run_times": {"this_property": ["Our DFT code, r²SCAN single point with Bader charges (19 atoms, 144 k-points, spin-polarised): 62 s on 16 vCPUs (AMD EPYC)."]}}